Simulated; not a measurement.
{"formula": "Cu3NiSe4", "space_group": "P-43m", "property": "magnetocrystalline anisotropy and orbital moments", "method": {"name": "r²SCAN with spin–orbit coupling, in the projected form, by second variation, summed by tetrahedra", "program": "dft", "known_error": "On 20 ferromagnetic metals in our tests, given their measured structures and orders, it had the measured easy direction for 16 and the anisotropy constant within a factor of two for 10, but another order can reverse its sign. r²SCAN has no unique form for spins that can tilt. On 60 random magnets with small cells, in the DFT code but with smearing, older PAW data and coarser k-meshes, the spin–orbit part in its multicollinear form, which we trust less, differed from the projected form's by a median of 21%, and had the other sign for 6. In the projected form, second variation came within 10% of self-consistent runs for 56 of the 58 of those that had both."}, "notes": ["The anisotropy is for 0 K, and includes the dipolar energy. We haven't tested the orbital moments against measurements.", "The remaining notes are on the crystal's structure and ground state.", "Without a U, r²SCAN can turn an insulating sulfide or selenide with moments into a metal, as r²SCAN did GaV₄S₈ in our tests, though most such metals had no gap in HSE06 either."], "caution": "The crystal's structure or ground state is in some doubt; see the notes after the results.", "structure": {"cell": {"a": 5.471}, "sites": [["Cu", "3c", 0, 0.5, 0.5], ["Ni", "1b", 0.5, 0.5, 0.5], ["Se", "4e", 0.2496, 0.2496, 0.2496]], "relaxed_in": "r²SCAN", "starting_structure": "a calculated one from the Alexandria database"}, "values": {"anisotropy_constant_MJ_per_m3": -0.15, "anisotropy_energy_meV_per_magnetic_atom": -0.15, "easy_plane_at_right_angles_to": "c", "direction_is_clear_of_the_k_point_error": true, "orbital_moments_μB": {"spins along c": {"Cu": 0.01, "Ni": 0.081, "Se": -0.006}, "spins along a": {"Cu": 0.008, "Ni": 0.087, "Se": -0.008}}}, "ground_state": {"method": "r²SCAN", "program": "dft", "energy_above_hull_meV_per_atom": 76, "magnetic_order": "antiferromagnetic"}, "notes_on_the_results": {"notes": ["In the calculated order, spins are opposed in 1/3 of the Ni–Ni pairs at 5.47 Å and in 2/3 at 7.74 Å. The real crystal's pattern can be another.", "Spin–orbit coupling is added to the collinear state by second variation. In r²SCAN the spin moments within atomic spheres are Cu ±0.05 and 0.00; Ni ±0.79; Se ±0.07 μB.", "The spins lie in the plane at right angles to c. Along c they cost 0.152 meV per magnetic atom more, so K = −0.149 MJ/m³, to within about 0.013 from the k-points and how they are summed. The order has less symmetry than the crystal, and this is for the domain whose spins are reversed by the shortest step along c and kept by that along a.", "In meV per magnetic atom, the energy along a less that along c is made of −0.141 from spin–orbit coupling in second variation with smearing, −0.007 from removing the smearing and −0.005 from the dipolar fields between the atoms (without a sample's shape). Half the change in each element's spin–orbit energy is Cu +0.027, Ni −0.076, Se −0.092. That splits what two elements cause together equally between them, and would add up to the first part if second order were exact.", "Orbital moments are means over a site's atoms, projected on orthogonalised (Löwdin) atomic orbitals, in second variation, and positive where parallel to the atom's spin.", "The dipolar part is summed over the spin density of the run without spin–orbit coupling. It leaves out each atom's field on itself, taking an atom to be all the points that lie nearest to it. With touching spheres as the atoms, it would be −0.004 meV per magnetic atom, in place of −0.005.", "In its projected form, r²SCAN sees the spin density only along the direction that is being tested, so a tilt of the spins away from that direction has no exchange field.", "The finest k-mesh has 1,024 points. The directions' energies are summed on it by tetrahedra, which have no smearing but converge more slowly with the k-mesh. The density, the spin and orbital moments and the elements' shares have a Gaussian smearing of 0.1 eV. The PAW data and the cutoff, of 528 eV, are the defaults of the DFT code.", "The remaining notes are on the crystal's structure and ground state.", "Another structure of this formula, one from OQMD in space group I-42m, lies 29 meV per atom below the crystal.", "Only some starts reach its moments, and DFT often gives such a metal moments that the real one lacks, so this one's may not be real.", "In its magnetic order, a distortion strains the crystal by up to 0.6%, which is averaged out in the structure that is given."]}, "run_times": {"this_property": ["r²SCAN single point (16 atoms, 128 k-points, spin-polarised): 56 s on 8 vCPUs (Intel Xeon).", "NumPy and SciPy, dipolar sum over the spin density: 11 s on 8 vCPUs (Intel Xeon).", "r²SCAN single point with force-theorem magnetic anisotropy, continued from the converged state, 2 runs (16 atoms, 128 k-points, spin-polarised): 2.2 min and 7.1 min (1,024-point k-mesh for the non-self-consistent bands) on 8 vCPUs (Intel Xeon).", "Together these used 84 vCPU-minutes."]}}